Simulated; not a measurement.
{"formula": "BaLaAlO4", "space_group": "P2_12_12_1", "property": "dielectric response", "method": {"name": "r²SCAN perturbation theory, at 0 K", "program": "dft", "known_error": "In our tests against measurements, in r²SCAN, electronic permittivities of main-group and closed-shell compounds were typically 4% too high (65 crystals), and static ones under 20 were 4% off (85, mostly measured at room temperature)."}, "notes": ["The indices and the reflectance, at normal incidence, hold well below the gap and above the vibrations, and the polarisability is by Clausius and Mossotti's relation. A single permittivity is a mean over directions, and the single index and the reflectance follow from the mean electronic permittivity. The principal indices are listed lowest first, and the birefringence is their spread.", "Tensors have x along a and y in the plane of a and b, and a Born tensor is that of the atom at its site's listed position, with a row for each direction of the field. An element's sites are numbered in the structure's order.", "The listed frequencies are harmonic, at Γ and transverse, with each degenerate set given once. Stability away from Γ wasn't calculated.", "The static permittivity is for a cell that keeps its shape, so it leaves out any part from a piezoelectric strain.", "The remaining notes are on the crystal's structure and ground state.", "The gap in r²SCAN is typically 20 to 30% too narrow, by our tests."], "structure": {"cell": {"a": 5.831, "b": 7.279, "c": 9.86}, "sites": [["Ba", "4a", 0.0126, 0.0859, 0.419], ["La", "4a", 0.0157, 0.2472, 0.8028], ["Al", "4a", 0.0174, 0.5271, 0.4161], ["O", "4a", 0.0053, 0.4154, 0.5753], ["O", "4a", 0.1177, 0.7496, 0.4492], ["O", "4a", 0.2414, 0.4359, 0.3159], ["O", "4a", 0.2409, 0.9874, 0.1726]], "relaxed_in": "r²SCAN", "starting_structure": "a calculated one from the Materials Project"}, "values": {"static_permittivity": 19.5, "electronic_permittivity": 3.84, "ionic_permittivity": 15.7, "refractive_index": 1.96, "principal_refractive_indices": [1.935, 1.962, 1.982], "birefringence": 0.047, "reflectance_below_the_gap": 0.105, "electronic_polarisability_Å3_per_formula_unit": 12.1, "static_permittivity_tensor": [[18.4, 0, 0], [0, 20.8, 0], [0, 0, 19.3]], "electronic_permittivity_tensor": [[3.74, 0, 0], [0, 3.93, 0], [0, 0, 3.85]], "born_charges_e": [{"site": "Ba", "mean": 2.72, "tensor": [[2.69, -0.11, -0.02], [-0.1, 2.88, 0.07], [-0.02, 0.05, 2.61]]}, {"site": "La", "mean": 4.08, "tensor": [[3.72, 0.02, 0.11], [0.02, 4.34, 0.11], [0.32, 0.08, 4.18]]}, {"site": "Al", "mean": 2.6, "tensor": [[2.77, 0.08, 0], [0.06, 2.4, 0.1], [-0.02, 0.11, 2.64]]}, {"site": "O1", "mean": -2.34, "tensor": [[-1.99, 0, 0.07], [0.02, -2.38, 0.2], [0.02, 0.21, -2.65]]}, {"site": "O2", "mean": -2.35, "tensor": [[-2.15, -0.03, 0.5], [-0.05, -2.56, -0.03], [0.49, -0.05, -2.35]]}, {"site": "O3", "mean": -2.37, "tensor": [[-2.49, 0.31, 0.41], [0.29, -2.41, -0.29], [0.47, -0.3, -2.21]]}, {"site": "O4", "mean": -2.34, "tensor": [[-2.56, 0.04, -0.32], [-0.07, -2.26, 0.1], [-0.26, 0.12, -2.22]]}], "infrared_active_frequencies_cm-1": [78, 81, 82, 85, 93, 95, 110, 111, 111, 118, 121, 123, 133, 133, 154, 156, 156, 163, 170, 176, 181, 189, 193, 199, 204, 215, 227, 229, 247, 251, 263, 266, 271, 289, 317, 322, 363, 370, 374, 400, 404, 420, 434, 442, 448, 464, 467, 483, 677, 682, 684, 694, 701, 716, 728, 733, 753, 761, 772, 792], "permittivity_that_each_adds": [0.08, 0.32, 0.0, 0.0, 0.53, 0.11, 0.4, 1.21, 0.0, 0.29, 0.91, 0.1, 0.05, 0.17, 0.32, 0.02, 0.25, 1.62, 0.19, 0.06, 2.51, 1.22, 1.19, 1.83, 0.19, 0.34, 0.29, 0.0, 0.06, 0.03, 0.01, 0.03, 0.08, 0.01, 0.01, 0.0, 0.01, 0.0, 0.01, 0.17, 0.09, 0.01, 0.08, 0.0, 0.0, 0.03, 0.04, 0.07, 0.14, 0.02, 0.07, 0.07, 0.04, 0.0, 0.16, 0.12, 0.08, 0.0, 0.01, 0.0], "other_optical_frequencies_cm-1": [67, 79, 86, 102, 107, 129, 132, 160, 178, 211, 224, 252, 273, 317, 389, 427, 458, 684, 697, 720, 753], "highest_polar_longitudinal_frequency_cm-1": 808}, "ground_state": {"method": "r²SCAN", "program": "dft", "energy_above_hull_meV_per_atom": 0, "magnetic_order": "none"}, "notes_on_the_results": {"notes": ["Of the 15.7 that the ions add to the mean permittivity, 2.51 comes from the vibration at 181 cm⁻¹ (kinetic energy 70% O and 14% Al), 1.83 from that at 199 cm⁻¹ (46% La and 45% O) and 1.62 from that at 163 cm⁻¹ (71% O and 16% Ba). The lowest vibration that adds 0.1 or more is at 81 cm⁻¹ (83% Ba), and adds 0.32. The polar vibrations' mean frequency, weighted by what each adds and taken over inverse squares, is 153 cm⁻¹.", "The lowest optical vibration's kinetic energy is 69% Ba, 19% O and 11% La, and the highest one's 62% O and 38% Al."]}, "run_times": {"this_property": ["r²SCAN DFPT Γ-point phonons, permittivity and Born charges with their ground state (28 atoms, 24 k-points, further k-points of its own for the field's response): 97 s on 16 vCPUs (AMD EPYC)."]}}